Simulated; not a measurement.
{"material": "Ni₃Sb on c-BN(110)", "family": "contacts to nitride semiconductors", "design": {"semiconductor": "c-BN", "face": "(110)", "contact": "Ni3Sb"}, "name": "Ni₃Sb on c-BN(110)", "semiconductor": "c-BN", "semiconductor_face": "(110)", "contact": "Ni3Sb", "contact_structure": "relaxed from COD 1537947", "contact_space_group": "Pmmn", "spin": "none, so any magnetic order is left out", "terminating_element": null, "segregated_element": null, "method": "Periodic cells of alternating semiconductor and contact, each with two interfaces and its own orientation of the contact, which takes the strain. The learned potential PET-MAD chose each cell's endings and arrangement. Our DFT code then relaxed all but the semiconductor's middle in r²SCAN (PAW, 480 eV). A barrier joins r²SCAN's Fermi level to the bulk's HSE06 band edges through the electrostatic potential in that middle, with spin–orbit coupling in the valence edge. It and the interface energy are means of the cell's two interfaces. The interface energy is against the bulk semiconductor and the strained contact, whose strain energy is the learned potential's, at the chemical potentials given, which are in the middle of any range that is left free, and against the pure element for any added atoms. That with no reservoir has each cell at the potentials that favour it least, of those that the two crystals allow. A relaxation has settled once its forces are under 0.12 eV/Å and the next step promises under 0.03 eV, or once they are under 0.35 eV/Å and two steps have gained under 0.03 eV.", "check_against_measurements": {"summary": "This method failed its comparison with measurements on such contacts. Against published electron barriers of 13 contacts on GaN and AlN, it was 1.16 eV off (root mean square), though studies of n-type and p-type layers differ by more than that among themselves. Within one study, the difference between two contacts was 1.00 eV off, which is worse than the 0.42 eV of predicting none. AlGaN₂, BN, most compounds and interface energies are unchecked. That comparison came before the search was made to favour stoichiometric faces, and a rerun of most of its cases was still worse than predicting none. The calculated gaps of GaN and AlN are 3.15 and 5.61 eV, against a measured 3.43 (Liu et al., MRS Proceedings) and 6.02 (Physical Review B 82, 075208, 2010). So these values are this method's, and aren't known to be a real contact's.", "properties": {}}, "notes": ["every interface is clean and at 0 K; the search lets the outer 3 to 4 Å of each crystal mix, which for a reactive metal can take up most or all of the contact, as that may be only 11 Å thick", "the search is short and can miss the lowest arrangement, and the barriers have no image lowering or band bending", "the k-mesh is shifted to leave out the zone's centre, so states at a band's very edge aren't sampled; a negative barrier means that the Fermi level lies in the band, and its size is rough", "VASP supplied the band edges' small steps from the k-mesh to the true extrema, and the spin–orbit shift", "in choosing the cells, any more or less N than a stoichiometric face has was priced at whichever end of the semiconductor's range of chemical potentials favours it least"], "caution": "Some of these results are doubtful; see the notes after them.", "electron_barrier_eV": 2.73, "hole_barrier_eV": 3.05, "hse06_band_gap_eV": 5.78, "interface_energy_J_per_m2": 3.37, "interface_energy_with_no_reservoir_J_per_m2": 3.48, "values_are": "means over the cells", "cells_without_a_result": 0, "barrier_standard_error_eV": 0.19, "barrier_standard_error_is": "from the 0.27 eV by which such a contact's cells usually scatter", "chemical_potentials_against_the_elements_eV": {"B": -1.32, "N": -1.32, "Ni": -0.07, "Sb": -0.2}, "cells": [{"contact_face": "(010)", "contact_strains_percent": [4.2, -6.9], "area_angstrom2": 55.4, "formula": "B78N78Ni43Sb19", "electron_barrier_eV": 2.81, "hole_barrier_eV": 2.97, "interface_energy_J_per_m2": 3.18, "rough_electron_barriers_at_the_semiconductors_upper_and_lower_faces_from_the_field_in_its_middle_eV": [2.93, 2.69], "k_mesh": [6, 2, 1], "largest_force_eV_per_angstrom": 0.186, "relaxation_settled": true, "thickest_mixed_layer_angstrom": 0.0, "contact_atoms": 62, "contact_atoms_over_3.6_angstrom_from_the_semiconductors": 56, "structure_from_the_learned_potential": {"lattice_angstrom": [[2.555, 3.613, 0.0], [-10.22, 7.227, 0.0], [2.57, 0.34, 34.447]], "species": ["Sb", "Ni", "Sb", "Sb", "Ni", "Ni", "Ni", "Ni", "Ni", "Ni", "Ni", "Ni", "Sb", "Sb", "Sb", "Sb", "N", "N", "N", "N", "N", "N", "B", "B", "B", "B", "B", "B", "B", "B", "B", "B", "B", "B", "N", "N", "N", "N", "N", "N", "N", "N", "N", "N", "N", "N", "B", "B", "B", "B", "B", "B", "N", "N", "N", "N", "N", "N", "B", "B", "B", "B", "B", "B", "N", "N", "N", "N", "N", "N", "B", "B", "B", "B", "B", "B", "N", "N", "N", "N", "N", "N", "B", "B", "B", "B", "B", "B", "N", "N", "N", "N", "N", "N", "B", "B", "B", "B", "B", "B", "N", "N", "N", "N", "N", "N", "B", "B", "B", "B", "B", "B", "N", "N", "N", "N", "N", "N", "B", "B", "B", "B", "B", "B", "N", "B", "N", "B", "B", "N", "B", "B", "N", "B", "N", "N", "B", "B", "B", "N", "N", "N", "N", "B", "B", "N", "B", "N", "B", "N", "N", "B", "N", "B", "B", "B", "N", "N", "B", "N", "B", "B", "B", "B", "B", "B", "N", "N", "N", "N", "N", "N", "Ni", "Sb", "Sb", "Sb", "Ni", "Ni", "Ni", "Ni", "Ni", "Ni", "Sb", "Sb", "Sb", "Ni", "Ni", "Ni", "Ni", "Ni", "Ni", "Ni", "Ni", "Ni", "Sb", "Sb", "Sb", "Ni", "Ni", "Ni", "Ni", "Ni", "Ni", "Ni", "Ni", "Ni", "Sb", "Sb", "Sb", "Ni", "Ni", "Ni", "Ni", "Ni", "Ni", "Ni", "Ni", "Ni"], "cartesian_positions_angstrom": [[-1.363, 0.694, -12.903], [-4.104, 7.64, -12.876], [-7.459, 6.544, -12.797], [-4.029, 4.117, -12.792], [-1.415, 4.16, -12.77], [-8.304, 9.0, -12.783], [-6.123, 8.339, -11.584], [-2.772, 5.965, -11.573], [-5.367, 5.866, -11.559], [-9.66, 7.18, -11.438], [-2.681, 2.294, -11.429], [-0.075, 2.503, -11.305], [-4.103, 7.64, -10.217], [-8.076, 8.748, -10.126], [-1.705, 4.291, -10.087], [-1.231, 0.851, -9.678], [-7.668, 6.26, -7.028], [-2.555, 6.25, -7.026], [-7.66, 9.871, -7.004], [0.007, 2.645, -7.014], [-2.556, 2.646, -7.007], [-5.106, 6.253, -7.04], [-1.276, 1.981, -6.811], [1.282, 1.986, -6.797], [-1.277, 5.596, -6.802], [-3.833, 5.6, -6.796], [-6.383, 9.214, -6.792], [-6.388, 5.604, -6.809], [0.004, -0.002, -5.77], [-5.109, 3.601, -5.783], [-7.665, 7.222, -5.785], [0.001, 3.609, -5.777], [-2.559, 3.612, -5.777], [-5.111, 7.213, -5.793], [-8.939, 8.107, -5.777], [1.279, 4.492, -5.774], [-6.386, 4.487, -5.788], [-6.387, 8.098, -5.782], [-1.279, 4.487, -5.778], [-3.839, 4.49, -5.774], [-0.006, 2.707, -4.47], [-7.664, 9.932, -4.466], [-2.554, 6.321, -4.468], [-7.673, 6.328, -4.473], [-2.556, 2.707, -4.471], [-5.106, 6.321, -4.472], [-1.28, 1.809, -4.447], [1.275, 1.812, -4.442], [-1.277, 5.424, -4.445], [-6.391, 5.429, -4.449], [-6.386, 9.033, -4.445], [-3.827, 5.423, -4.44], [-6.387, 8.13, -3.194], [-3.832, 4.517, -3.194], [-6.387, 4.517, -3.194], [-1.278, 4.517, -3.194], [-8.942, 8.13, -3.194], [-1.278, 0.903, -3.194], [-7.665, 7.227, -3.194], [-5.11, 3.613, -3.194], [-5.11, 7.227, -3.194], [-2.555, 3.613, -3.194], [-10.22, 7.227, -3.194], [0.0, 3.613, -3.194], [-7.665, 6.323, -1.916], [-2.555, 6.323, -1.916], [-5.11, 6.323, -1.916], [-2.555, 2.71, -1.916], [-7.665, 9.936, -1.916], [0.0, 2.71, -1.916], [-6.387, 9.033, -1.916], [-3.832, 5.42, -1.916], [-6.387, 5.42, -1.916], [-1.278, 5.42, -1.916], [1.278, 1.807, -1.916], [-1.278, 1.807, -1.916], [-6.387, 8.13, -0.639], [-3.832, 4.517, -0.639], [-6.387, 4.517, -0.639], [-1.278, 4.517, -0.639], [-8.942, 8.13, -0.639], [-1.278, 0.903, -0.639], [-7.665, 7.227, -0.639], [-5.11, 3.613, -0.639], [-5.11, 7.227, -0.639], [-2.555, 3.613, -0.639], [0.0, 0.0, -0.639], [0.0, 3.613, -0.639], [-7.665, 6.323, 0.639], [-2.555, 6.323, 0.639], [-5.11, 6.323, 0.639], [-2.555, 2.71, 0.639], [-7.665, 9.936, 0.639], [0.0, 2.71, 0.639], [-6.387, 9.033, 0.639], [-3.832, 5.42, 0.639], [-6.387, 5.42, 0.639], [-1.278, 5.42, 0.639], [-8.942, 9.033, 0.639], [-1.278, 1.807, 0.639], [-6.387, 8.13, 1.916], [-3.832, 4.517, 1.916], [-6.387, 4.517, 1.916], [-1.278, 4.517, 1.916], [-8.942, 8.13, 1.916], [-1.278, 0.903, 1.916], [-7.665, 7.227, 1.916], [-5.11, 3.613, 1.916], [-5.11, 7.227, 1.916], [-2.555, 3.613, 1.916], [-10.22, 7.227, 1.916], [0.0, 3.613, 1.916], [-7.665, 6.323, 3.194], [-2.555, 6.323, 3.194], [-5.11, 6.323, 3.194], [-2.555, 2.71, 3.194], [-7.665, 9.936, 3.194], [0.0, 2.71, 3.194], [-6.387, 9.033, 3.194], [-3.832, 5.42, 3.194], [-6.387, 5.42, 3.194], [-1.278, 5.42, 3.194], [1.278, 1.807, 3.194], [-1.278, 1.807, 3.194], [-1.276, 0.893, 4.472], [-2.554, 3.611, 4.458], [-1.274, 4.504, 4.468], [-5.11, 3.612, 4.463], [0.003, 3.609, 4.456], [-3.834, 4.511, 4.472], [0.002, -0.008, 4.47], [-7.66, 7.227, 4.464], [-8.94, 8.117, 4.47], [-5.112, 7.224, 4.463], [-6.393, 4.509, 4.475], [-6.384, 8.126, 4.477], [-1.269, 1.807, 5.719], [-3.826, 5.414, 5.718], [-1.279, 5.416, 5.715], [-2.557, 6.321, 5.742], [0.004, 2.714, 5.736], [-2.554, 2.702, 5.73], [-7.666, 9.921, 5.748], [1.271, 1.803, 5.72], [-6.385, 9.036, 5.723], [-5.109, 6.308, 5.737], [-6.389, 5.415, 5.73], [-7.664, 6.323, 5.758], [-2.552, 3.603, 7.039], [-1.277, 0.87, 7.051], [-3.832, 4.48, 7.054], [-5.109, 3.604, 7.046], [-1.28, 4.491, 7.044], [-5.103, 7.215, 7.035], [-0.008, -0.011, 7.049], [-0.003, 3.612, 7.047], [-8.956, 8.104, 7.056], [-3.831, 8.095, 7.056], [-7.67, 7.242, 7.057], [-6.382, 8.099, 7.07], [-3.809, 5.585, 8.057], [-1.286, 1.988, 8.058], [-6.409, 9.197, 8.094], [-1.277, 5.58, 8.096], [-6.388, 5.531, 8.149], [1.26, 1.969, 8.112], [-7.674, 9.864, 8.279], [-0.014, 2.651, 8.278], [-2.557, 2.649, 8.282], [-2.555, 6.264, 8.287], [-7.671, 6.253, 8.299], [-5.097, 6.24, 8.277], [-7.267, 5.988, 10.187], [-4.853, 7.09, 10.804], [-9.005, 8.175, 10.921], [-1.468, 4.409, 10.91], [-7.765, 10.003, 12.246], [-6.112, 5.187, 12.208], [-2.864, 6.178, 12.179], [-2.762, 2.626, 12.207], [-6.927, 7.554, 12.22], [-0.153, 2.718, 12.24], [-4.116, 4.336, 13.467], [-1.417, 0.905, 13.492], [-5.679, 9.375, 13.511], [-1.512, 4.469, 13.532], [-9.012, 8.25, 13.552], [-4.829, 6.927, 13.544], [-6.934, 7.546, 14.893], [-2.798, 6.21, 14.87], [-0.164, 2.744, 14.898], [-10.334, 6.398, 14.921], [-6.146, 5.098, 14.878], [-2.745, 2.638, 14.892], [-9.019, 8.249, 16.227], [-4.854, 6.872, 16.227], [-1.497, 4.471, 16.228], [-8.238, 5.757, 16.214], [-4.108, 4.346, 16.2], [-1.411, 0.925, 16.208], [-10.324, 6.403, 17.55], [-6.171, 5.081, 17.563], [-2.737, 2.639, 17.57], [-6.937, 7.538, 17.565], [-2.796, 6.208, 17.579], [-0.162, 2.75, 17.569], [-8.251, 5.748, 18.918], [-4.098, 4.361, 18.899], [-1.404, 0.912, 18.921], [-9.009, 8.261, 18.89], [-4.872, 6.861, 18.933], [-1.491, 4.468, 18.936], [-6.94, 7.526, 20.248], [-2.789, 6.218, 20.224], [-0.166, 2.753, 20.253], [-10.322, 6.402, 20.254], [-6.176, 5.074, 20.235], [-2.733, 2.639, 20.24]]}, "structure_relaxed_in_r2scan": {"lattice_angstrom": [[2.555, 3.613, 0.0], [-10.22, 7.227, 0.0], [2.695, 0.398, 34.584]], "species": ["Sb", "Ni", "Sb", "Sb", "Ni", "Ni", "Ni", "Ni", "Ni", "Ni", "Ni", "Ni", "Sb", "Sb", "Sb", "Sb", "N", "N", "N", "N", "N", "N", "B", "B", "B", "B", "B", "B", "B", "B", "B", "B", "B", "B", "N", "N", "N", "N", "N", "N", "N", "N", "N", "N", "N", "N", "B", "B", "B", "B", "B", "B", "N", "N", "N", "N", "N", "N", "B", "B", "B", "B", "B", "B", "N", "N", "N", "N", "N", "N", "B", "B", "B", "B", "B", "B", "N", "N", "N", "N", "N", "N", "B", "B", "B", "B", "B", "B", "N", "N", "N", "N", "N", "N", "B", "B", "B", "B", "B", "B", "N", "N", "N", "N", "N", "N", "B", "B", "B", "B", "B", "B", "N", "N", "N", "N", "N", "N", "B", "B", "B", "B", "B", "B", "N", "B", "N", "B", "B", "N", "B", "B", "N", "B", "N", "N", "B", "B", "B", "N", "N", "N", "N", "B", "B", "N", "B", "N", "B", "N", "N", "B", "N", "B", "B", "B", "N", "N", "B", "N", "B", "B", "B", "B", "B", "B", "N", "N", "N", "N", "N", "N", "Ni", "Sb", "Sb", "Sb", "Ni", "Ni", "Ni", "Ni", "Ni", "Ni", "Sb", "Sb", "Sb", "Ni", "Ni", "Ni", "Ni", "Ni", "Ni", "Ni", "Ni", "Ni", "Sb", "Sb", "Sb", "Ni", "Ni", "Ni", "Ni", "Ni", "Ni", "Ni", "Ni", "Ni", "Sb", "Sb", "Sb", "Ni", "Ni", "Ni", "Ni", "Ni", "Ni", "Ni", "Ni", "Ni"], "cartesian_positions_angstrom": [[-1.47, 0.716, -13.086], [-4.218, 7.66, -13.064], [-7.568, 6.57, -12.989], [-4.13, 4.146, -12.983], [-1.522, 4.169, -12.96], [-8.428, 9.01, -12.971], [-6.231, 8.366, -11.78], [-2.877, 5.998, -11.774], [-5.468, 5.898, -11.756], [-9.787, 7.179, -11.627], [-2.792, 2.307, -11.622], [-0.174, 2.537, -11.491], [-4.212, 7.665, -10.384], [-8.208, 8.746, -10.299], [-1.812, 4.308, -10.269], [-1.342, 0.878, -9.852], [-7.664, 6.268, -7.016], [-2.557, 6.268, -7.015], [-7.66, 9.885, -7.005], [0.005, 2.656, -7.012], [-2.559, 2.654, -7.011], [-5.111, 6.266, -7.017], [-1.278, 1.977, -6.833], [1.28, 1.99, -6.805], [-1.28, 5.6, -6.812], [-3.833, 5.604, -6.804], [-6.385, 9.219, -6.802], [-6.388, 5.6, -6.812], [0.001, 0.012, -5.792], [-5.111, 3.622, -5.798], [-7.665, 7.236, -5.798], [0.001, 3.623, -5.796], [-2.556, 3.62, -5.798], [-5.109, 7.235, -5.798], [-8.941, 8.115, -5.774], [1.279, 4.502, -5.778], [-6.388, 4.5, -5.776], [-6.387, 8.113, -5.778], [-1.279, 4.498, -5.779], [-3.834, 4.5, -5.778], [-0.0, 2.713, -4.465], [-7.664, 9.94, -4.462], [-2.555, 6.326, -4.464], [-7.665, 6.326, -4.464], [-2.555, 2.712, -4.465], [-5.108, 6.326, -4.465], [-1.278, 1.814, -4.458], [1.278, 1.815, -4.452], [-1.277, 5.426, -4.456], [-6.387, 5.428, -4.454], [-6.387, 9.04, -4.453], [-3.831, 5.426, -4.455], [-6.387, 8.13, -3.194], [-3.832, 4.517, -3.194], [-6.387, 4.517, -3.194], [-1.278, 4.517, -3.194], [-8.942, 8.13, -3.194], [-1.278, 0.903, -3.194], [-7.665, 7.227, -3.194], [-5.11, 3.613, -3.194], [-5.11, 7.227, -3.194], [-2.555, 3.613, -3.194], [-10.22, 7.227, -3.194], [0.0, 3.613, -3.194], [-7.665, 6.323, -1.916], [-2.555, 6.323, -1.916], [-5.11, 6.323, -1.916], [-2.555, 2.71, -1.916], [-7.665, 9.936, -1.916], [0.0, 2.71, -1.916], [-6.387, 9.033, -1.916], [-3.832, 5.42, -1.916], [-6.387, 5.42, -1.916], [-1.278, 5.42, -1.916], [1.278, 1.807, -1.916], [-1.278, 1.807, -1.916], [-6.387, 8.13, -0.639], [-3.832, 4.517, -0.639], [-6.387, 4.517, -0.639], [-1.278, 4.517, -0.639], [-8.942, 8.13, -0.639], [-1.278, 0.903, -0.639], [-7.665, 7.227, -0.639], [-5.11, 3.613, -0.639], [-5.11, 7.227, -0.639], [-2.555, 3.613, -0.639], [0.0, 0.0, -0.639], [0.0, 3.613, -0.639], [-7.665, 6.323, 0.639], [-2.555, 6.323, 0.639], [-5.11, 6.323, 0.639], [-2.555, 2.71, 0.639], [-7.665, 9.936, 0.639], [0.0, 2.71, 0.639], [-6.387, 9.033, 0.639], [-3.832, 5.42, 0.639], [-6.387, 5.42, 0.639], [-1.278, 5.42, 0.639], [-8.942, 9.033, 0.639], [-1.278, 1.807, 0.639], [-6.387, 8.13, 1.916], [-3.832, 4.517, 1.916], [-6.387, 4.517, 1.916], [-1.278, 4.517, 1.916], [-8.942, 8.13, 1.916], [-1.278, 0.903, 1.916], [-7.665, 7.227, 1.916], [-5.11, 3.613, 1.916], [-5.11, 7.227, 1.916], [-2.555, 3.613, 1.916], [-10.22, 7.227, 1.916], [0.0, 3.613, 1.916], [-7.665, 6.323, 3.194], [-2.555, 6.323, 3.194], [-5.11, 6.323, 3.194], [-2.555, 2.71, 3.194], [-7.665, 9.936, 3.194], [0.0, 2.71, 3.194], [-6.387, 9.033, 3.194], [-3.832, 5.42, 3.194], [-6.387, 5.42, 3.194], [-1.278, 5.42, 3.194], [1.278, 1.807, 3.194], [-1.278, 1.807, 3.194], [-1.275, 0.903, 4.471], [-2.553, 3.613, 4.47], [-1.276, 4.516, 4.471], [-5.11, 3.615, 4.469], [0.002, 3.613, 4.471], [-3.833, 4.519, 4.47], [-0.001, -0.002, 4.474], [-7.667, 7.228, 4.476], [-8.942, 8.128, 4.475], [-5.111, 7.228, 4.472], [-6.39, 4.52, 4.478], [-6.388, 8.131, 4.476], [-1.273, 1.816, 5.73], [-3.826, 5.426, 5.727], [-1.277, 5.426, 5.739], [-2.555, 6.331, 5.734], [0.002, 2.717, 5.738], [-2.553, 2.712, 5.733], [-7.667, 9.938, 5.743], [1.273, 1.814, 5.746], [-6.392, 9.046, 5.736], [-5.11, 6.324, 5.743], [-6.39, 5.428, 5.747], [-7.668, 6.329, 5.757], [-2.55, 3.615, 7.063], [-1.277, 0.887, 7.046], [-3.831, 4.491, 7.037], [-5.11, 3.613, 7.067], [-1.279, 4.502, 7.044], [-5.106, 7.227, 7.06], [-0.0, 0.01, 7.075], [-0.003, 3.624, 7.072], [-8.944, 8.118, 7.059], [-3.835, 8.107, 7.054], [-7.671, 7.254, 7.071], [-6.386, 8.109, 7.06], [-3.812, 5.588, 8.055], [-1.28, 2.001, 8.068], [-6.41, 9.208, 8.087], [-1.276, 5.568, 8.142], [-6.386, 5.536, 8.162], [1.267, 1.957, 8.177], [-7.663, 9.889, 8.283], [-0.014, 2.671, 8.274], [-2.554, 2.661, 8.274], [-2.56, 6.272, 8.276], [-7.67, 6.268, 8.281], [-5.092, 6.249, 8.271], [-7.242, 6.02, 10.191], [-4.84, 7.172, 10.826], [-8.978, 8.306, 10.811], [-1.418, 4.511, 10.84], [-7.739, 10.103, 12.185], [-6.102, 5.27, 12.221], [-2.85, 6.247, 12.159], [-2.725, 2.722, 12.175], [-6.95, 7.624, 12.178], [-0.131, 2.796, 12.195], [-4.089, 4.409, 13.44], [-1.403, 0.986, 13.454], [-5.686, 9.445, 13.483], [-1.481, 4.552, 13.493], [-8.994, 8.343, 13.489], [-4.836, 7.0, 13.528], [-6.933, 7.615, 14.848], [-2.781, 6.289, 14.822], [-0.155, 2.817, 14.845], [-10.326, 6.47, 14.872], [-6.133, 5.169, 14.839], [-2.73, 2.714, 14.858], [-9.008, 8.327, 16.186], [-4.85, 6.946, 16.192], [-1.479, 4.542, 16.184], [-8.244, 5.833, 16.169], [-4.093, 4.415, 16.162], [-1.39, 0.984, 16.168], [-10.315, 6.474, 17.527], [-6.166, 5.15, 17.508], [-2.725, 2.705, 17.528], [-6.921, 7.613, 17.532], [-2.779, 6.284, 17.519], [-0.154, 2.828, 17.538], [-8.236, 5.819, 18.872], [-4.085, 4.439, 18.851], [-1.397, 0.989, 18.877], [-8.995, 8.34, 18.855], [-4.835, 6.923, 18.888], [-1.495, 4.559, 18.891], [-6.924, 7.6, 20.193], [-2.763, 6.307, 20.192], [-0.154, 2.831, 20.201], [-10.308, 6.479, 20.21], [-6.162, 5.151, 20.191], [-2.718, 2.718, 20.201]]}}, {"contact_face": "(010)", "contact_strains_percent": [-1.2, -1.7], "area_angstrom2": 55.4, "formula": "B90N90Ni40Sb16", "electron_barrier_eV": 2.65, "hole_barrier_eV": 3.13, "interface_energy_J_per_m2": 3.56, "rough_electron_barriers_at_the_semiconductors_upper_and_lower_faces_from_the_field_in_its_middle_eV": [2.71, 2.6], "k_mesh": [6, 2, 1], "largest_force_eV_per_angstrom": 0.079, "relaxation_settled": true, "thickest_mixed_layer_angstrom": 0.0, "contact_atoms": 56, "contact_atoms_over_3.6_angstrom_from_the_semiconductors": 44, "structure_from_the_learned_potential": {"lattice_angstrom": [[2.555, 3.613, 0.0], [-10.22, 7.227, 0.0], [-3.061, 5.809, 34.777]], "species": ["Ni", "Sb", "Sb", "Sb", "Ni", "Ni", "Ni", "Ni", "Ni", "Ni", "Ni", "Ni", "Ni", "Sb", "Sb", "Sb", "Sb", "N", "N", "N", "N", "N", "N", "B", "B", "B", "B", "B", "B", "B", "B", "B", "B", "B", "B", "N", "N", "N", "N", "N", "N", "N", "N", "N", "N", "B", "N", "N", "B", "B", "B", "B", "B", "N", "B", "B", "B", "N", "B", "N", "B", "N", "N", "B", "N", "N", "N", "N", "N", "N", "N", "B", "B", "B", "B", "B", "B", "N", "N", "N", "N", "N", "N", "B", "B", "B", "B", "B", "B", "N", "N", "N", "N", "N", "N", "B", "B", "B", "B", "B", "B", "N", "N", "N", "N", "N", "N", "B", "B", "B", "B", "B", "B", "N", "N", "N", "N", "N", "N", "B", "B", "B", "B", "B", "B", "N", "N", "N", "N", "N", "N", "B", "B", "B", "B", "B", "B", "B", "N", "N", "B", "B", "N", "B", "N", "N", "N", "B", "B", "N", "N", "B", "B", "N", "B", "N", "N", "B", "B", "N", "B", "B", "B", "B", "B", "N", "N", "B", "N", "B", "N", "N", "N", "B", "N", "B", "N", "N", "B", "B", "N", "N", "B", "N", "B", "B", "B", "B", "B", "B", "B", "N", "N", "N", "N", "N", "N", "Ni", "Ni", "Ni", "Ni", "Sb", "Sb", "Sb", "Ni", "Ni", "Ni", "Ni", "Ni", "Ni", "Ni", "Ni", "Sb", "Sb", "Sb", "Ni", "Ni", "Ni", "Ni", "Ni", "Ni", "Ni", "Ni", "Ni", "Sb", "Sb", "Sb", "Ni", "Ni", "Ni", "Ni", "Ni", "Ni", "Ni", "Ni", "Ni"], "cartesian_positions_angstrom": [[-6.19, 4.639, -14.262], [-0.097, 2.382, -14.252], [-7.034, 7.129, -14.26], [-3.492, 4.733, -14.136], [-2.711, 2.237, -14.097], [-9.659, 7.034, -14.125], [-8.294, 5.246, -12.998], [-4.876, 2.981, -12.944], [-4.887, 6.452, -12.94], [-1.344, 4.035, -12.782], [-8.462, 8.896, -12.716], [-1.213, 0.73, -12.491], [-6.952, 7.101, -11.739], [-6.247, 4.644, -11.57], [-3.016, 2.388, -11.41], [-9.422, 6.705, -11.319], [0.029, 2.667, -11.007], [-6.384, 8.056, -8.304], [-3.837, 4.441, -8.308], [-3.834, 8.048, -8.3], [-1.281, 4.448, -8.303], [1.283, 4.45, -8.299], [-8.933, 8.068, -8.286], [0.0, 3.778, -8.101], [-2.556, 3.787, -8.078], [-5.113, 7.398, -8.065], [-5.108, 3.784, -8.069], [-7.66, 7.406, -8.063], [0.004, 0.179, -8.074], [-6.39, 5.407, -7.058], [-1.274, 1.798, -7.06], [-3.833, 5.404, -7.06], [-1.277, 5.405, -7.062], [1.276, 1.805, -7.05], [-6.388, 9.029, -7.056], [-0.001, 2.684, -7.054], [-2.557, 6.288, -7.058], [-5.112, 6.286, -7.056], [-2.556, 2.674, -7.06], [-7.663, 6.291, -7.054], [-7.664, 9.908, -7.054], [-1.272, 0.897, -5.75], [-6.385, 4.507, -5.746], [-8.938, 8.124, -5.742], [-1.275, 4.509, -5.746], [-5.11, 7.223, -5.721], [-3.829, 4.506, -5.747], [-6.386, 8.127, -5.746], [-5.105, 3.607, -5.722], [-2.55, 3.608, -5.724], [-7.661, 7.228, -5.722], [0.004, 3.612, -5.727], [0.005, -0.001, -5.723], [-5.109, 6.316, -4.472], [-1.274, 1.804, -4.469], [-6.387, 5.417, -4.466], [-1.275, 5.416, -4.467], [-2.553, 2.704, -4.474], [-3.83, 5.413, -4.466], [-7.664, 6.322, -4.474], [1.282, 1.806, -4.466], [-7.661, 9.933, -4.473], [0.004, 2.706, -4.475], [-6.383, 9.033, -4.463], [-2.556, 6.316, -4.474], [-6.387, 8.13, -3.194], [-3.832, 4.517, -3.194], [-6.387, 4.517, -3.194], [-1.278, 4.517, -3.194], [-8.942, 8.13, -3.194], [-1.278, 0.903, -3.194], [-7.665, 7.227, -3.194], [-5.11, 3.613, -3.194], [-5.11, 7.227, -3.194], [-2.555, 3.613, -3.194], [-10.22, 7.227, -3.194], [0.0, 3.613, -3.194], [-7.665, 6.323, -1.916], [-2.555, 6.323, -1.916], [-5.11, 6.323, -1.916], [-2.555, 2.71, -1.916], [-7.665, 9.936, -1.916], [0.0, 2.71, -1.916], [-6.387, 9.033, -1.916], [-3.832, 5.42, -1.916], [-6.387, 5.42, -1.916], [-1.278, 5.42, -1.916], [1.278, 1.807, -1.916], [-1.278, 1.807, -1.916], [-6.387, 8.13, -0.639], [-3.832, 4.517, -0.639], [-6.387, 4.517, -0.639], [-1.278, 4.517, -0.639], [-8.942, 8.13, -0.639], [-1.278, 0.903, -0.639], [-7.665, 7.227, -0.639], [-5.11, 3.613, -0.639], [-5.11, 7.227, -0.639], [-2.555, 3.613, -0.639], [0.0, 0.0, -0.639], [0.0, 3.613, -0.639], [-7.665, 6.323, 0.639], [-2.555, 6.323, 0.639], [-5.11, 6.323, 0.639], [-2.555, 2.71, 0.639], [-7.665, 9.936, 0.639], [0.0, 2.71, 0.639], [-6.387, 9.033, 0.639], [-3.832, 5.42, 0.639], [-6.387, 5.42, 0.639], [-1.278, 5.42, 0.639], [-8.942, 9.033, 0.639], [-1.278, 1.807, 0.639], [-6.387, 8.13, 1.916], [-3.832, 4.517, 1.916], [-6.387, 4.517, 1.916], [-1.278, 4.517, 1.916], [-8.942, 8.13, 1.916], [-1.278, 0.903, 1.916], [-7.665, 7.227, 1.916], [-5.11, 3.613, 1.916], [-5.11, 7.227, 1.916], [-2.555, 3.613, 1.916], [-10.22, 7.227, 1.916], [0.0, 3.613, 1.916], [-7.665, 6.323, 3.194], [-2.555, 6.323, 3.194], [-5.11, 6.323, 3.194], [-2.555, 2.71, 3.194], [-7.665, 9.936, 3.194], [0.0, 2.71, 3.194], [-6.387, 9.033, 3.194], [-3.832, 5.42, 3.194], [-6.387, 5.42, 3.194], [-1.278, 5.42, 3.194], [1.278, 1.807, 3.194], [-1.278, 1.807, 3.194], [0.0, 0.001, 4.458], [-1.278, 0.901, 4.468], [-3.834, 4.516, 4.474], [-0.001, 3.615, 4.462], [-2.555, 3.616, 4.464], [-6.388, 8.125, 4.469], [-7.663, 7.224, 4.461], [-1.278, 4.516, 4.471], [-6.39, 4.512, 4.473], [-8.942, 8.125, 4.466], [-5.11, 3.614, 4.466], [-5.109, 7.224, 4.466], [-2.555, 2.711, 5.746], [-7.667, 9.929, 5.738], [-1.279, 1.809, 5.732], [-6.385, 9.031, 5.731], [-7.662, 6.315, 5.744], [1.276, 1.804, 5.727], [-2.554, 6.322, 5.748], [0.001, 2.705, 5.739], [-3.827, 5.417, 5.746], [-1.275, 5.422, 5.74], [-5.108, 6.316, 5.749], [-6.383, 5.414, 5.743], [0.0, -0.001, 6.974], [-7.662, 7.225, 6.984], [-2.553, 3.613, 7.009], [-0.0, 3.613, 6.993], [-1.274, 0.898, 7.009], [-6.387, 8.124, 7.011], [-5.108, 7.223, 7.002], [-8.94, 8.122, 7.012], [-5.107, 3.61, 7.014], [-1.276, 4.513, 7.018], [-3.833, 4.514, 7.03], [-6.39, 4.514, 7.034], [-1.276, 1.808, 8.293], [-2.549, 2.676, 8.312], [1.269, 1.805, 8.295], [0.008, 2.681, 8.304], [-7.666, 9.893, 8.308], [-6.389, 9.018, 8.312], [-1.271, 5.428, 8.314], [-2.555, 6.294, 8.321], [-7.674, 6.298, 8.327], [-3.83, 5.428, 8.327], [-5.114, 6.303, 8.327], [-6.384, 5.432, 8.33], [0.004, 0.138, 9.315], [-7.676, 7.409, 9.341], [-5.12, 7.366, 9.405], [-0.002, 3.714, 9.435], [-2.544, 3.702, 9.449], [-5.11, 3.714, 9.454], [-1.262, 4.455, 9.499], [-3.829, 4.458, 9.514], [1.301, 4.451, 9.529], [-6.407, 8.065, 9.552], [-3.842, 8.086, 9.554], [-8.965, 8.066, 9.573], [-0.292, 1.385, 11.188], [-1.212, 3.783, 11.28], [-3.747, 3.804, 11.287], [-3.816, 7.367, 11.317], [1.004, 3.132, 12.47], [-5.877, 8.114, 12.501], [-2.452, 5.642, 12.507], [-2.344, 2.071, 12.542], [-9.192, 6.912, 12.652], [-7.084, 6.31, 13.856], [-0.278, 1.422, 13.847], [-4.472, 6.413, 13.791], [-3.669, 3.842, 13.842], [-1.084, 3.873, 13.852], [-7.922, 8.695, 13.924], [-2.356, 2.102, 15.185], [-5.724, 4.6, 15.109], [-9.164, 6.928, 15.239], [-2.438, 5.64, 15.162], [-5.807, 8.06, 15.199], [0.971, 3.194, 15.189], [-1.108, 3.9, 16.509], [-4.475, 6.354, 16.489], [-7.894, 8.715, 16.57], [-3.692, 3.863, 16.499], [-7.063, 6.28, 16.564], [-0.286, 1.429, 16.542], [-2.441, 5.637, 17.863], [-5.803, 8.056, 17.906], [0.974, 3.213, 17.868], [-2.365, 2.126, 17.854], [-5.729, 4.572, 17.83], [-9.138, 6.953, 17.93], [-3.697, 3.856, 19.188], [-7.064, 6.29, 19.241], [-0.276, 1.428, 19.198], [-1.131, 3.885, 19.174], [-4.474, 6.347, 19.211], [-7.882, 8.726, 19.229]]}, "structure_relaxed_in_r2scan": {"lattice_angstrom": [[2.555, 3.613, 0.0], [-10.22, 7.227, 0.0], [-3.01, 5.833, 34.957]], "species": ["Ni", "Sb", "Sb", "Sb", "Ni", "Ni", "Ni", "Ni", "Ni", "Ni", "Ni", "Ni", "Ni", "Sb", "Sb", "Sb", "Sb", "N", "N", "N", "N", "N", "N", "B", "B", "B", "B", "B", "B", "B", "B", "B", "B", "B", "B", "N", "N", "N", "N", "N", "N", "N", "N", "N", "N", "B", "N", "N", "B", "B", "B", "B", "B", "N", "B", "B", "B", "N", "B", "N", "B", "N", "N", "B", "N", "N", "N", "N", "N", "N", "N", "B", "B", "B", "B", "B", "B", "N", "N", "N", "N", "N", "N", "B", "B", "B", "B", "B", "B", "N", "N", "N", "N", "N", "N", "B", "B", "B", "B", "B", "B", "N", "N", "N", "N", "N", "N", "B", "B", "B", "B", "B", "B", "N", "N", "N", "N", "N", "N", "B", "B", "B", "B", "B", "B", "N", "N", "N", "N", "N", "N", "B", "B", "B", "B", "B", "B", "B", "N", "N", "B", "B", "N", "B", "N", "N", "N", "B", "B", "N", "N", "B", "B", "N", "B", "N", "N", "B", "B", "N", "B", "B", "B", "B", "B", "N", "N", "B", "N", "B", "N", "N", "N", "B", "N", "B", "N", "N", "B", "B", "N", "N", "B", "N", "B", "B", "B", "B", "B", "B", "B", "N", "N", "N", "N", "N", "N", "Ni", "Ni", "Ni", "Ni", "Sb", "Sb", "Sb", "Ni", "Ni", "Ni", "Ni", "Ni", "Ni", "Ni", "Ni", "Sb", "Sb", "Sb", "Ni", "Ni", "Ni", "Ni", "Ni", "Ni", "Ni", "Ni", "Ni", "Sb", "Sb", "Sb", "Ni", "Ni", "Ni", "Ni", "Ni", "Ni", "Ni", "Ni", "Ni"], "cartesian_positions_angstrom": [[-6.273, 4.654, -14.427], [-0.158, 2.385, -14.452], [-7.1, 7.136, -14.431], [-3.537, 4.762, -14.313], [-2.742, 2.273, -14.282], [-9.732, 7.031, -14.298], [-8.376, 5.26, -13.172], [-4.917, 3.02, -13.129], [-4.931, 6.471, -13.117], [-1.335, 4.078, -12.972], [-8.574, 8.921, -12.86], [-1.202, 0.808, -12.633], [-7.038, 7.104, -11.942], [-6.309, 4.672, -11.741], [-3.017, 2.459, -11.602], [-9.493, 6.706, -11.452], [-0.011, 2.748, -11.147], [-6.385, 8.07, -8.296], [-3.837, 4.464, -8.292], [-3.834, 8.07, -8.285], [-1.282, 4.465, -8.293], [1.282, 4.465, -8.292], [-8.936, 8.081, -8.282], [0.001, 3.784, -8.119], [-2.557, 3.797, -8.092], [-5.11, 7.407, -8.077], [-5.109, 3.797, -8.077], [-7.664, 7.412, -8.081], [0.003, 0.182, -8.094], [-6.388, 5.43, -7.072], [-1.276, 1.816, -7.079], [-3.833, 5.429, -7.074], [-1.277, 5.427, -7.078], [1.278, 1.82, -7.074], [-6.387, 9.046, -7.078], [0.001, 2.696, -7.057], [-2.555, 6.307, -7.052], [-5.11, 6.306, -7.05], [-2.556, 2.694, -7.058], [-7.664, 6.306, -7.053], [-7.662, 9.922, -7.054], [-1.276, 0.906, -5.745], [-6.389, 4.52, -5.742], [-8.939, 8.136, -5.74], [-1.278, 4.517, -5.746], [-5.111, 7.234, -5.728], [-3.833, 4.518, -5.744], [-6.386, 8.136, -5.744], [-5.111, 3.619, -5.729], [-2.555, 3.618, -5.734], [-7.664, 7.237, -5.731], [0.001, 3.62, -5.739], [0.002, 0.011, -5.734], [-5.11, 6.321, -4.471], [-1.277, 1.805, -4.474], [-6.387, 5.418, -4.471], [-1.278, 5.416, -4.475], [-2.556, 2.706, -4.472], [-3.833, 5.416, -4.473], [-7.664, 6.323, -4.473], [1.278, 1.807, -4.471], [-7.664, 9.937, -4.473], [0.0, 2.709, -4.474], [-6.387, 9.034, -4.471], [-2.556, 6.32, -4.471], [-6.387, 8.13, -3.194], [-3.832, 4.517, -3.194], [-6.387, 4.517, -3.194], [-1.278, 4.517, -3.194], [-8.942, 8.13, -3.194], [-1.278, 0.903, -3.194], [-7.665, 7.227, -3.194], [-5.11, 3.613, -3.194], [-5.11, 7.227, -3.194], [-2.555, 3.613, -3.194], [-10.22, 7.227, -3.194], [0.0, 3.613, -3.194], [-7.665, 6.323, -1.916], [-2.555, 6.323, -1.916], [-5.11, 6.323, -1.916], [-2.555, 2.71, -1.916], [-7.665, 9.936, -1.916], [0.0, 2.71, -1.916], [-6.387, 9.033, -1.916], [-3.832, 5.42, -1.916], [-6.387, 5.42, -1.916], [-1.278, 5.42, -1.916], [1.278, 1.807, -1.916], [-1.278, 1.807, -1.916], [-6.387, 8.13, -0.639], [-3.832, 4.517, -0.639], [-6.387, 4.517, -0.639], [-1.278, 4.517, -0.639], [-8.942, 8.13, -0.639], [-1.278, 0.903, -0.639], [-7.665, 7.227, -0.639], [-5.11, 3.613, -0.639], [-5.11, 7.227, -0.639], [-2.555, 3.613, -0.639], [0.0, 0.0, -0.639], [0.0, 3.613, -0.639], [-7.665, 6.323, 0.639], [-2.555, 6.323, 0.639], [-5.11, 6.323, 0.639], [-2.555, 2.71, 0.639], [-7.665, 9.936, 0.639], [0.0, 2.71, 0.639], [-6.387, 9.033, 0.639], [-3.832, 5.42, 0.639], [-6.387, 5.42, 0.639], [-1.278, 5.42, 0.639], [-8.942, 9.033, 0.639], [-1.278, 1.807, 0.639], [-6.387, 8.13, 1.916], [-3.832, 4.517, 1.916], [-6.387, 4.517, 1.916], [-1.278, 4.517, 1.916], [-8.942, 8.13, 1.916], [-1.278, 0.903, 1.916], [-7.665, 7.227, 1.916], [-5.11, 3.613, 1.916], [-5.11, 7.227, 1.916], [-2.555, 3.613, 1.916], [-10.22, 7.227, 1.916], [0.0, 3.613, 1.916], [-7.665, 6.323, 3.194], [-2.555, 6.323, 3.194], [-5.11, 6.323, 3.194], [-2.555, 2.71, 3.194], [-7.665, 9.936, 3.194], [0.0, 2.71, 3.194], [-6.387, 9.033, 3.194], [-3.832, 5.42, 3.194], [-6.387, 5.42, 3.194], [-1.278, 5.42, 3.194], [1.278, 1.807, 3.194], [-1.278, 1.807, 3.194], [-0.002, 0.002, 4.464], [-1.279, 0.903, 4.466], [-3.831, 4.518, 4.471], [-0.003, 3.614, 4.468], [-2.554, 3.615, 4.471], [-6.387, 8.13, 4.468], [-7.664, 7.227, 4.465], [-1.277, 4.519, 4.47], [-6.387, 4.516, 4.471], [-8.943, 8.129, 4.466], [-5.108, 3.614, 4.473], [-5.108, 7.226, 4.471], [-2.554, 2.71, 5.748], [-7.667, 9.933, 5.74], [-1.281, 1.807, 5.743], [-6.387, 9.03, 5.744], [-7.666, 6.321, 5.744], [1.272, 1.807, 5.739], [-2.553, 6.325, 5.752], [-0.002, 2.709, 5.745], [-3.828, 5.419, 5.754], [-1.277, 5.42, 5.754], [-5.108, 6.323, 5.752], [-6.384, 5.419, 5.752], [-0.003, 0.005, 6.991], [-7.667, 7.232, 6.998], [-2.554, 3.62, 7.024], [-0.003, 3.619, 7.016], [-1.276, 0.902, 7.013], [-6.389, 8.13, 7.014], [-5.106, 7.235, 7.018], [-8.946, 8.13, 7.011], [-5.106, 3.62, 7.029], [-1.277, 4.518, 7.024], [-3.831, 4.522, 7.028], [-6.386, 4.525, 7.031], [-1.276, 1.813, 8.316], [-2.546, 2.689, 8.32], [1.265, 1.815, 8.318], [0.004, 2.691, 8.309], [-7.669, 9.905, 8.306], [-6.392, 9.031, 8.332], [-1.271, 5.442, 8.338], [-2.553, 6.314, 8.326], [-7.675, 6.312, 8.32], [-3.826, 5.444, 8.34], [-5.111, 6.318, 8.325], [-6.385, 5.446, 8.343], [0.008, 0.139, 9.336], [-7.671, 7.411, 9.349], [-5.12, 7.37, 9.431], [-0.006, 3.701, 9.476], [-2.544, 3.717, 9.46], [-5.112, 3.731, 9.472], [-1.259, 4.469, 9.506], [-3.829, 4.475, 9.514], [1.309, 4.461, 9.538], [-6.414, 8.081, 9.553], [-3.846, 8.103, 9.542], [-8.957, 8.073, 9.557], [-0.334, 1.469, 11.227], [-1.211, 3.825, 11.32], [-3.76, 3.819, 11.3], [-3.831, 7.359, 11.309], [1.019, 3.201, 12.458], [-5.84, 8.165, 12.529], [-2.468, 5.672, 12.517], [-2.362, 2.136, 12.58], [-9.183, 6.941, 12.638], [-7.071, 6.36, 13.852], [-0.279, 1.472, 13.818], [-4.461, 6.463, 13.827], [-3.702, 3.892, 13.86], [-1.091, 3.916, 13.854], [-7.923, 8.74, 13.896], [-2.365, 2.133, 15.184], [-5.735, 4.645, 15.138], [-9.17, 6.976, 15.226], [-2.439, 5.666, 15.166], [-5.817, 8.117, 15.202], [0.96, 3.225, 15.172], [-1.105, 3.93, 16.499], [-4.473, 6.402, 16.486], [-7.898, 8.776, 16.55], [-3.689, 3.899, 16.508], [-7.063, 6.353, 16.554], [-0.284, 1.466, 16.523], [-2.434, 5.681, 17.863], [-5.804, 8.13, 17.906], [0.977, 3.26, 17.874], [-2.352, 2.16, 17.852], [-5.736, 4.626, 17.831], [-9.13, 7.023, 17.924], [-3.697, 3.881, 19.185], [-7.062, 6.359, 19.241], [-0.276, 1.478, 19.204], [-1.143, 3.923, 19.172], [-4.48, 6.383, 19.185], [-7.881, 8.794, 19.239]]}}], "notes_on_the_results": {"notes": ["the search could add or remove atoms at the chemical potentials given, as if from a reservoir, and the interface energy includes what that gained; had the two crystals been their only source, with pure elements left over, the same cells would give 3.48 J/m², or less if those elements reacted in turn", "in cell 1 the thin contact has sheared, changed its structure or lost its order, as most atoms in its middle have left its crystal's sites, and the interface energy includes what that gained"]}, "run_times": ["structure search with the learned potential PET-MAD, 2 runs (218 to 236 atoms): 1,598 to 1,645 s each on 16 vCPUs (AMD EPYC).", "r²SCAN relaxation in our DFT code, 2 runs (218 to 236 atoms): 1,048 to 2,465 s each on 16 vCPUs (AMD EPYC, Intel Xeon).", "r²SCAN single point in our DFT code (218 atoms): 989 s on 16 vCPUs (AMD EPYC).", "r²SCAN single point in our DFT code (236 atoms): 346 s on 16 vCPUs (AMD EPYC)."]}